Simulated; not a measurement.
{"formula": "TaMn2FeC", "space_group": "P4/mmm", "property": "plasma frequency and Fermi velocity", "method": {"name": "r²SCAN", "program": "The DFT code and BoltzTraP2 26.3.1", "known_error": "In our tests on 28 metals, its plasma frequencies missed the measured ones by 13% in the median and were mostly too high, most of all in the magnets Fe and FeSn, at 1.7 and 2.6 times the measured."}, "notes": ["BoltzTraP2 interpolated the bands from 322 irreducible k-points. The sums over the Fermi surface are at 300 K, without spin–orbit coupling. The plasma frequency is Drude's, unscreened. All electrons are taken to have one mean free path λ, which isn't calculated. Correlations that make electrons heavier are left out.", "These are the figures of the magnetic order that is given, and can change much with that order.", "The remaining notes are on the crystal's structure and ground state.", "r²SCAN puts the magnetic metals Cr, Fe and Co too low in energy beside many of their compounds, so one that has been made can seem unstable, most of all where that element is among its competing phases.", "r²SCAN can give a metal moments that are too large, or that the real one lacks, and can choose the wrong order."], "structure": {"cell": {"a": 3.819, "c": 3.842}, "sites": [["Ta", "1a", 0, 0, 0], ["Mn", "2e", 0, 0.5, 0.5], ["Fe", "1c", 0.5, 0.5, 0], ["C", "1d", 0.5, 0.5, 0.5]], "relaxed_in": "r²SCAN", "starting_structure": "a calculated one from the Alexandria database"}, "values": {"plasma_frequency_eV": 3.04, "rms_fermi_velocity_1e5_m_per_s": 3.4, "resistivity_times_mean_free_path_1e-16_ohm_m2": 19.5, "lowest_plasma_frequency_eV": 2.68, "highest_plasma_frequency_eV": 3.66, "resistivity_times_mean_free_path_along_best_axis_1e-16_ohm_m2": 14.4, "resistivity_times_mean_free_path_along_worst_axis_1e-16_ohm_m2": 23.6, "spin_polarisation_of_current_percent": -4}, "ground_state": {"method": "r²SCAN", "program": "dft", "energy_above_hull_meV_per_atom": 287, "magnetic_order": "ferrimagnetic"}, "notes_on_the_results": {"notes": ["The plasma frequency is 2.68 eV in the ab plane and 3.66 along c, with a root mean square of 3.04.", "The resistivity times λ is 23.6 × 10⁻¹⁶ Ω m² in the ab plane and 14.4 along c, with a harmonic mean of 19.5.", "The mean plasma frequency is 2.10 eV for the majority spin and 2.20 eV for the minority spin, which add in squares. In these sums the two spins have 0.11 and 0.23 states per eV and atom, with root-mean-square velocities of 4.15 and 2.98 × 10⁵ m/s. With one relaxation time, the current's spin polarisation is 4%, in favour of the minority spin."]}, "run_times": {"this_property": ["r²SCAN single point with band energies (5 atoms, 1,458 k-points, bands at 135 k-points, spin-polarised): 36 s on 4 vCPUs (Intel Xeon).", "r²SCAN single point with band energies, 2 runs (5 atoms, 1,458 k-points, spin-polarised): 10 s (bands at 320 k-points) and 24 s (bands at 322 k-points) on 16 vCPUs (Intel Xeon).", "BoltzTraP2, band interpolation and Boltzmann transport, 2 runs (5 atoms): 4 s (9 bands, 135 irreducible k-points) and 5 s (11 bands, 322 irreducible k-points) on 4 vCPUs (AMD EPYC).", "Together these used 12 vCPU-minutes."]}}